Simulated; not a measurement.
{"formula": "BaSr3Zr4O12", "space_group": "Pm", "property": "surface energy and band edges", "of": {"face": "(0 1 0)", "terminations": ["Sr2O2, with 2 O at 1.75 Å beneath it as cut", "2 O, with 2 Zr at 0.30 Å beneath it as cut"]}, "method": {"name": "r²SCAN on a slab, with HSE06 for the band edges that are marked so", "program": "dft", "known_error": "In our tests on ten faces, ionisation energies were on average 0.4 eV off in HSE06 and 0.8 in r²SCAN, and up to 1.1 and 1.7 too low (MgO), and seven faces' affinities 0.3 and 0.4 eV off on average, and up to 0.9 and 1.2; the surface energy is untested."}, "notes": ["The band edges are the crystal's own, and leave out the face's states in the gap, which either side may hold.", "The slab's two sides differ, so its energy and stress are their means, and any pair of numbers is in the order of the terminations.", "The slab is bare and stoichiometric. A learned potential (PET-OMat) chose its cut and starting positions, from which r²SCAN relaxed it, with its middle held. A reconstruction may have been missed.", "The remaining notes are on the crystal's structure and ground state.", "The gap in r²SCAN is typically 20 to 30% too narrow, by our tests."], "structure": {"cell": {"a": 5.845, "b": 8.259, "c": 5.862, "beta": 90.18}, "sites": [["Ba", "1a", 0.0002, 0, 0.0014], ["Sr", "1a", 0.4896, 0, 0.4873], ["Sr", "1b", 0.4981, 0.5, 0.5337], ["Sr", "1b", 0.9905, 0.5, 0.0411], ["Zr", "2c", 0.4952, 0.2531, 0.0117], ["Zr", "2c", 0.9963, 0.2524, 0.5154], ["O", "1a", 0.5437, 0, 0.0366], ["O", "1a", 0.9279, 0, 0.5099], ["O", "1b", 0.064, 0.5, 0.5087], ["O", "1b", 0.4231, 0.5, 0.9853], ["O", "2c", 0.2226, 0.2294, 0.2386], ["O", "2c", 0.2803, 0.2126, 0.7285], ["O", "2c", 0.7212, 0.2909, 0.2878], ["O", "2c", 0.7764, 0.2862, 0.7926]], "relaxed_in": "r²SCAN", "starting_structure": "a calculated one from the Materials Project", "slab": {"atoms": 60, "thickness_A": 24.8, "surface_cell": {"a": 5.84, "b": 5.86, "gamma": 90.2}}}, "values": {"mean_surface_energy_J_per_m2": 1.23, "ionisation_energy_eV": [4.37, 5.8], "electron_affinity_eV": [0.25, 1.67], "ionisation_energy_hse06_eV": [5.06, 6.41], "electron_affinity_hse06_eV": [-0.06, 1.28], "filled_surface_states_above_valence_top_eV": 0.77, "mean_tensile_surface_stress_averaged_over_directions_N_per_m": 0.8, "outer_atoms_move_out_from_slab_middle_A": [{"Sr": -0.18, "O": -0.01}, {"O": {"least": -0.31, "greatest": -0.11}}]}, "ground_state": {"method": "r²SCAN", "program": "dft", "energy_above_hull_meV_per_atom": 9, "magnetic_order": "none"}, "notes_on_the_results": {"notes": ["The cut breaks 17.5 Sr–O (2.60 to 2.93 Å) and 5.8 Zr–O (2.08 to 2.09 Å) bonds per nm², besides 2.9 Sr–O (3.25 Å) contacts, for the two new faces together.", "Another cut of this face gives 1.16 J/m², as the mean of its two sides."]}, "run_times": {"this_property": ["The learned potential PET-OMat, first guess at the structure, which DFT may not use (20 atoms): 9 s on 4 vCPUs (Intel Xeon).", "The learned potential PET-OMat, screening and relaxations of candidate slabs, 5 runs (at most 128 atoms): from 1.9 min (1 face) to 11 min (13 faces) on 16 vCPUs, summing to 20 min.", "r²SCAN single point, 4 runs (16 k-points, cell with vacuum): from 26 s (40 atoms) to 44 s (60 atoms) on 16 vCPUs (AMD EPYC), summing to 2.4 min.", "r²SCAN single point, 9 runs: from 15 s (20 atoms, 54 k-points) to 8.2 min (100 atoms, 9 k-points, cell with vacuum) on 4 vCPUs, summing to 19 min.", "r²SCAN relaxation in a fixed cell (40 atoms, 9 k-points, cell with vacuum, 6 steps): 68 s on 4 vCPUs (AMD EPYC 9R45).", "r²SCAN relaxation in a fixed cell, 2 runs (9 k-points, cell with vacuum): 35 s (60 atoms, 8 steps) and 46 s (40 atoms, 10 steps) on 16 vCPUs (AMD EPYC).", "r²SCAN single point with band energies, 2 runs (60 atoms, 16 k-points, bands at 38 k-points, cell with vacuum): 95 s to 1.8 min each on 16 vCPUs.", "r²SCAN single point with band energies (20 atoms, 24 k-points, bands at 1 k-point): 11 s on 4 vCPUs (AMD EPYC).", "HSE06 single point with band energies (20 atoms, 24 k-points, bands at 2 k-points): 47 s on 16 vCPUs (Intel Xeon).", "r²SCAN single point, 7 runs (cell with vacuum): from 18 s (40 atoms, 9 k-points) to 36 s (60 atoms, 12 k-points) on 16 vCPUs, summing to 3.2 min.", "r²SCAN single point (20 atoms, 60 k-points): 20 s on 4 vCPUs (AMD EPYC).", "HSE06 single point, 2 runs (40 atoms, 9 k-points, cell with vacuum): 52 to 56 s each on 16 vCPUs.", "r²SCAN relaxation in a fixed cell (60 atoms, 9 k-points, cell with vacuum, 8 steps): 53 s on 16 vCPUs (AMD EPYC).", "r²SCAN single point with band energies (20 atoms, 24 k-points, bands at 1 k-point): 10 s on 4 vCPUs (Intel Xeon 6975P-C).", "Together these used 10 vCPU-hours.", "These runs were for 10 cuts of its faces together."]}}